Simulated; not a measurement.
{"material": "Ba(110) on TeO₂(100) (paratellurite structure)", "family": "metal films on ceramics with which they would react", "design": {"metal": "Ba(110)", "substrate": "TeO2(100)"}, "interface": "Ba(110) on TeO₂(100) (paratellurite structure)", "metal_structure": "bcc", "model": "A clean film on a clean face, at 0 K. It is strained to a common cell with at least six of its atoms to a layer, and never to a smaller one or a multiple of that, even where the two lattices match, so it usually meets the face at many different sites. The work of adhesion is the work to part them, or twice the metal's surface energy if that is less. The contact angle follows from it by the Young–Dupré equation.", "method": "r²SCAN+rVV10 with PAW at 450 eV, in the DFT code. The learned potential PET-MAD searched for the face's reconstruction and the film's placing, and DFT relaxed the lowest that it found, with the ceramic's lower half held and the film's outer layers rigid. There is no dipole correction. Each material's crystal and surface energy, and an insulator's band edges, were calculated once beforehand, and aren't among this design's timed runs.", "check_against_measurements": {"summary": "This method failed its check. On 45 pairs that would react, changes in the work of adhesion were 1.3 J/m² from those of liquid drops, mostly read at second hand, where 0.45 was allowed and predicting none gives 0.94. Under half of the large changes had the right sign. The drops' works were divided by 0.78, for temperature. A real drop lies on the products of its reaction, while this film lies on the unreacted crystal. The angle was not scored, and the height and any barrier are unchecked.", "properties": {}}, "caution": "Some of these results are doubtful; see the notes after them.", "work_of_adhesion_J_per_m2": 0.8, "work_to_part_J_per_m2": 6.15, "work_to_part_before_sides_relax_J_per_m2": 13.24, "work_to_part_by_PET_MAD_J_per_m2": 6.3, "given_back_as_sides_relax_J_per_m2": {"film": 0.69, "ceramic": 6.41}, "contact_angle_degrees": 0, "metal_surface_energy_J_per_m2": 0.4, "ceramic_surface_energy_mean_of_both_faces_J_per_m2": 0.66, "first_layer_above_highest_ceramic_atom_angstrom": -3.33, "first_layer_to_nearest_ceramic_atom": {"Ba–Te": {"least_angstrom": 3.5, "mean_angstrom": 3.55, "film_atoms": 8, "film_atoms_near_the_least": 8, "near_means_within_angstrom": 0.35}, "Ba–O": {"least_angstrom": 2.42, "mean_angstrom": 2.51, "film_atoms": 8, "film_atoms_near_the_least": 8, "near_means_within_angstrom": 0.35}}, "in_the_top_angstrom_of_a_cell_of_the_bare_face": "1 Te and 3 O", "area_angstrom2": 146.1, "film_principal_strains": [0.0404, -0.0105], "angle_as_laid_between_film_shortest_in_plane_bond_and_face_shortest_repeat_degrees": 12.8, "k_mesh": [3, 2, 1], "electron_barrier_with_HSE06_edges_eV": 1.13, "ceramic_HSE06_gap_on_its_mesh_eV": 4.25, "barrier_range_over_the_middle_atoms_eV": 1.78, "barrier_definition": "The bulk's HSE06 conduction edge, lined up on the electrostatic potential at the slab's middle atoms, less the slab's r²SCAN+rVV10 Fermi level. The range is the span of those atoms' line-ups. That span is between single sites of a thin, relaxed slab, and isn't the mean's error. In 173 test designs the innermost atoms alone moved the mean by at most about 0.25 eV.", "bulk_HSE06_and_r2SCAN_edges_seconds_on_16_CPUs": 32, "crystals": ["TeO₂ is indexed in P41212, with a = 4.788 Å, c = 7.630 Å, as DFT relaxed it. It started from the Crystallography Open Database's entry 1530871, which PET-MAD relaxed first."], "structure_relaxed_by_PET_MAD": {"cell_angstrom": [[4.788, 7.63, 0.0], [-14.363, 7.63, 0.0], [0.0, 0.0, 32.842]], "elements": ["Te", "Te", "Te", "Te", "O", "O", "O", "O", "O", "O", "O", "O", "O", "O", "O", "O", "O", "O", "O", "O", "Te", "Te", "Te", "Te", "Te", "Te", "Te", "Te", "O", "O", "O", "O", "O", "O", "O", "O", "O", "O", "O", "O", "O", "O", "O", "O", "Te", "Te", "Te", "Te", "Te", "Te", "Te", "Te", "O", "O", "O", "O", "O", "O", "O", "O", "O", "O", "O", "O", "O", "O", "O", "O", "Te", "Te", "Te", "Te", "Te", "Te", "Te", "Te", "O", "O", "O", "O", "O", "O", "O", "O", "O", "O", "O", "O", "O", "O", "O", "O", "Te", "Te", "Te", "Te", "Ba", "Ba", "Ba", "Ba", "Ba", "Ba", "Ba", "Ba", "Ba", "Ba", "Ba", "Ba", "Ba", "Ba", "Ba", "Ba", "Ba", "Ba", "Ba", "Ba", "Ba", "Ba", "Ba", "Ba", "Ba", "Ba", "Ba", "Ba", "Ba", "Ba", "Ba", "Ba"], "positions_angstrom": [[-7.308, 13.245, 5.5], [-7.308, 5.615, 5.5], [2.268, 5.615, 5.5], [-2.52, 5.615, 5.5], [-8.778, 12.123, 5.656], [-3.99, 12.123, 5.656], [0.797, 4.493, 5.656], [-3.99, 4.493, 5.656], [-5.55, 9.897, 6.436], [-0.762, 9.897, 6.436], [-10.338, 9.897, 6.436], [-0.762, 2.267, 6.436], [-12.727, 7.189, 6.24], [-7.94, 7.189, 6.24], [1.636, 7.189, 6.24], [-3.152, 7.189, 6.24], [-6.291, 12.727, 7.035], [-6.291, 5.097, 7.035], [-11.079, 12.727, 7.035], [-1.504, 5.097, 7.035], [-4.956, 11.277, 7.432], [-4.956, 3.647, 7.432], [-9.743, 11.277, 7.432], [-0.168, 3.647, 7.432], [-9.478, 7.7, 7.74], [-4.69, 7.7, 7.74], [-14.266, 7.7, 7.74], [0.097, 7.7, 7.74], [-8.326, 9.084, 8.291], [-3.539, 9.084, 8.291], [-13.114, 9.084, 8.291], [1.249, 9.084, 8.291], [-6.445, 10.963, 8.88], [-1.657, 10.963, 8.88], [-11.232, 10.963, 8.88], [-1.657, 3.333, 8.88], [-8.85, 13.876, 8.774], [-8.85, 6.246, 8.774], [0.726, 6.246, 8.774], [-4.062, 6.246, 8.774], [-5.94, 8.119, 9.389], [-1.153, 8.119, 9.389], [-10.728, 8.119, 9.389], [3.635, 8.119, 9.389], [-7.066, 9.538, 9.929], [-2.279, 9.538, 9.929], [-11.854, 9.538, 9.929], [-2.279, 1.908, 9.929], [-7.554, 13.393, 10.275], [-7.374, 5.769, 10.142], [2.142, 5.533, 10.111], [-2.553, 5.576, 10.007], [-8.692, 11.894, 10.535], [-4.013, 12.125, 10.587], [1.118, 4.093, 10.577], [-3.765, 4.216, 10.332], [-5.399, 9.861, 11.252], [-0.822, 9.901, 11.379], [-10.45, 9.934, 11.568], [-0.869, 2.26, 11.472], [-12.85, 6.942, 11.616], [-7.813, 7.154, 11.304], [1.535, 6.604, 11.678], [-3.125, 6.994, 11.3], [-6.32, 12.263, 12.297], [-6.374, 4.865, 12.009], [-10.748, 12.722, 12.169], [-1.496, 5.129, 11.807], [-4.703, 11.349, 12.217], [-4.843, 3.742, 12.36], [-9.518, 11.314, 12.445], [-0.55, 3.684, 12.665], [-8.852, 7.667, 13.291], [-4.713, 7.499, 12.318], [-9.695, 15.379, 13.365], [0.001, 7.723, 12.283], [-7.302, 8.03, 14.379], [-3.745, 8.79, 13.239], [-13.866, 9.481, 13.772], [1.23, 9.048, 12.725], [-6.406, 10.907, 16.322], [-0.693, 10.851, 14.122], [-10.376, 11.022, 14.288], [-1.9, 3.498, 13.979], [-8.525, 14.673, 14.718], [-8.878, 5.81, 13.649], [0.03, 7.027, 14.081], [-4.569, 6.318, 13.819], [-5.785, 8.474, 18.672], [-3.356, 7.293, 16.726], [-10.064, 7.908, 14.802], [-1.534, 0.047, 14.771], [-11.196, 7.099, 18.166], [-2.25, 11.223, 18.216], [-10.812, 12.046, 17.919], [-1.316, 3.231, 17.856], [1.306, 9.519, 15.146], [2.542, 13.625, 14.964], [-1.902, 12.896, 14.884], [-6.491, 13.115, 14.845], [-7.14, 17.054, 15.351], [-4.82, 8.867, 15.594], [-3.792, 17.478, 16.065], [-7.405, 20.663, 14.183], [4.492, 7.596, 16.97], [5.46, 12.958, 19.647], [0.686, 10.63, 19.81], [-5.727, 10.969, 18.672], [-8.685, 13.271, 20.427], [1.402, 15.304, 18.975], [-2.64, 14.62, 19.493], [-6.285, 17.192, 20.37], [0.819, 8.763, 23.8], [3.213, 12.578, 23.8], [-0.976, 13.532, 23.8], [-5.165, 14.486, 23.8], [-9.354, 15.44, 23.8], [-3.37, 9.717, 23.8], [-2.772, 18.301, 23.8], [-6.961, 19.255, 23.8], [1.717, 6.379, 27.342], [4.111, 10.194, 27.342], [-0.079, 11.148, 27.342], [-4.268, 12.102, 27.342], [-8.457, 13.055, 27.342], [2.315, 14.963, 27.342], [-1.874, 15.916, 27.342], [-6.063, 16.87, 27.342]]}, "structure_relaxed_by_DFT": {"cell_angstrom": [[4.788, 7.63, 0.0], [-14.363, 7.63, 0.0], [0.0, 0.0, 32.842]], "elements": ["Te", "Te", "Te", "Te", "O", "O", "O", "O", "O", "O", "O", "O", "O", "O", "O", "O", "O", "O", "O", "O", "Te", "Te", "Te", "Te", "Te", "Te", "Te", "Te", "O", "O", "O", "O", "O", "O", "O", "O", "O", "O", "O", "O", "O", "O", "O", "O", "Te", "Te", "Te", "Te", "Te", "Te", "Te", "Te", "O", "O", "O", "O", "O", "O", "O", "O", "O", "O", "O", "O", "O", "O", "O", "O", "Te", "Te", "Te", "Te", "Te", "Te", "Te", "Te", "O", "O", "O", "O", "O", "O", "O", "O", "O", "O", "O", "O", "O", "O", "O", "O", "Te", "Te", "Te", "Te", "Ba", "Ba", "Ba", "Ba", "Ba", "Ba", "Ba", "Ba", "Ba", "Ba", "Ba", "Ba", "Ba", "Ba", "Ba", "Ba", "Ba", "Ba", "Ba", "Ba", "Ba", "Ba", "Ba", "Ba", "Ba", "Ba", "Ba", "Ba", "Ba", "Ba", "Ba", "Ba"], "positions_angstrom": [[-7.308, 13.245, 5.5], [-7.308, 5.615, 5.5], [2.268, 5.615, 5.5], [-2.52, 5.615, 5.5], [-8.778, 12.123, 5.656], [-3.99, 12.123, 5.656], [0.797, 4.493, 5.656], [-3.99, 4.493, 5.656], [-5.55, 9.897, 6.436], [-0.762, 9.897, 6.436], [-10.338, 9.897, 6.436], [-0.762, 2.267, 6.436], [-12.727, 7.189, 6.24], [-7.94, 7.189, 6.24], [1.636, 7.189, 6.24], [-3.152, 7.189, 6.24], [-6.291, 12.727, 7.035], [-6.291, 5.097, 7.035], [-11.079, 12.727, 7.035], [-1.504, 5.097, 7.035], [-4.956, 11.277, 7.432], [-4.956, 3.647, 7.432], [-9.743, 11.277, 7.432], [-0.168, 3.647, 7.432], [-9.478, 7.7, 7.74], [-4.69, 7.7, 7.74], [-14.266, 7.7, 7.74], [0.097, 7.7, 7.74], [-8.326, 9.084, 8.291], [-3.539, 9.084, 8.291], [-13.114, 9.084, 8.291], [1.249, 9.084, 8.291], [-6.445, 10.963, 8.88], [-1.657, 10.963, 8.88], [-11.232, 10.963, 8.88], [-1.657, 3.333, 8.88], [-8.85, 13.876, 8.774], [-8.85, 6.246, 8.774], [0.726, 6.246, 8.774], [-4.062, 6.246, 8.774], [-5.94, 8.119, 9.389], [-1.153, 8.119, 9.389], [-10.728, 8.119, 9.389], [3.635, 8.119, 9.389], [-7.066, 9.538, 9.929], [-2.279, 9.538, 9.929], [-11.854, 9.538, 9.929], [-2.279, 1.908, 9.929], [-7.51, 13.343, 10.258], [-7.298, 5.768, 10.124], [2.278, 5.469, 10.245], [-2.531, 5.59, 10.04], [-8.655, 11.852, 10.469], [-3.856, 12.022, 10.544], [1.157, 4.07, 10.608], [-3.707, 4.183, 10.312], [-5.367, 9.851, 11.204], [-0.904, 9.983, 11.345], [-10.462, 9.957, 11.472], [-0.889, 2.301, 11.409], [-12.829, 6.845, 11.619], [-7.788, 7.17, 11.212], [1.565, 6.668, 11.659], [-3.207, 6.952, 11.323], [-6.316, 12.262, 12.048], [-6.286, 4.992, 11.905], [-10.917, 12.661, 11.962], [-1.437, 5.164, 11.728], [-4.702, 11.356, 12.144], [-4.834, 3.752, 12.328], [-9.518, 11.31, 12.421], [-0.595, 3.686, 12.652], [-8.882, 7.774, 13.181], [-4.761, 7.518, 12.366], [-9.844, 15.433, 13.289], [0.014, 7.731, 12.19], [-7.301, 7.978, 14.266], [-3.791, 8.821, 13.247], [-14.006, 9.542, 13.691], [1.151, 9.129, 12.623], [-6.233, 11.107, 15.934], [-0.785, 10.872, 14.014], [-10.479, 11.075, 14.153], [-2.039, 3.518, 13.818], [-8.694, 14.759, 14.636], [-8.98, 5.86, 13.472], [0.029, 7.062, 13.964], [-4.617, 6.337, 13.858], [-5.07, 9.071, 18.357], [-2.858, 7.69, 16.572], [-10.048, 8.027, 14.706], [-1.682, 0.094, 14.62], [-11.673, 7.004, 17.904], [-1.712, 12.008, 18.182], [-10.914, 12.031, 17.616], [-0.874, 3.528, 17.253], [1.181, 9.537, 15.114], [2.574, 13.712, 14.889], [-2.066, 12.906, 14.758], [-6.625, 13.249, 14.5], [-7.237, 17.06, 15.298], [-4.901, 8.778, 15.65], [-3.686, 17.69, 15.8], [-7.49, 20.634, 14.197], [4.242, 7.69, 16.958], [5.579, 13.192, 19.457], [1.302, 10.99, 19.472], [-5.266, 11.542, 18.21], [-8.753, 12.865, 20.152], [2.177, 16.073, 18.716], [-1.796, 15.379, 19.559], [-6.439, 17.104, 19.977], [0.517, 8.529, 23.434], [2.91, 12.344, 23.434], [-1.279, 13.298, 23.434], [-5.468, 14.251, 23.434], [-9.657, 15.205, 23.434], [-3.672, 9.483, 23.434], [-3.074, 18.066, 23.434], [-7.263, 19.02, 23.434], [1.414, 6.144, 26.976], [3.808, 9.96, 26.976], [-0.381, 10.913, 26.976], [-4.57, 11.867, 26.976], [-8.759, 12.821, 26.976], [2.013, 14.728, 26.976], [-2.176, 15.682, 26.976], [-6.366, 16.636, 26.976]]}, "work_of_adhesion_is_capped": "The calculated work to part is larger than the metal's own work of cohesion, so the work of adhesion is the latter. The work to part is the interface's, and a margin of under about 0.1 J/m² doesn't settle which would break first.", "notes_on_the_results": {"warnings": ["This interface has reacted: the film has pulled 3 O and 4 Te out of place, breaking each one's shortest bond to the ceramic. So these works are not those of an intact interface.", "The first layer's atoms have moved sideways against one another by 1.6 Å in rms, so that layer has turned or rearranged under the rest of the film, and the results are for that structure. In PET-MAD this placing takes 6.30 J/m² to part, against a median of 5.41 for all 16.", "The ceramic's top, from which the height is taken, is at its highest O, and 3.81 Å above the bare face's. Of the atoms in its outer 1 Å, 12 of 14 O have risen by 0.17 to 3.99 Å and 4 of 4 Te have risen by 2.71 to 3.64 Å. The rest have kept their heights within 0.1 Å.", "Relaxed from where they part, the two sides would give 7.28 J/m². The work to part is less, since a side lies lower when it's relaxed as it was first made.", "In every placing that PET-MAD tried, some atom left its layer, so this interface is not abrupt.", "By PET-MAD's energies of known phases, these two would react, by 2.10 eV an atom. This is their contact before any new phase has grown."]}, "run_times": ["search of a film's placings with PET-MAD (128 atoms): 261 s on 16 vCPUs (Intel Xeon).", "r²SCAN+rVV10 relaxation of a slab, 9 runs (32 to 128 atoms): 24 to 3,235 s each on 16 vCPUs (Intel Xeon).", "r²SCAN+rVV10 levels of a slab (128 atoms): 97 s on 16 vCPUs (Intel Xeon)."]}